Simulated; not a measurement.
{"formula": "K3Zn2MnF9", "space_group": "P4/mmm", "property": "orbital make-up of the electronic states", "method": {"name": "r²SCAN+U (U = 1.7 eV on Mn), with Löwdin's projections of the states", "program": "our DFT code", "known_error": "In our tests on eleven compounds of Cr to Ni, VASP's U, which acts on other orbitals than our DFT code's, gave the d states 1 to 9 points more of the valence edge, in one made the lowest empty state another band's, and moved the d states' centre up by up to 0.4 eV and the anion's p down by up to 0.6 in the five where those were compared, while another choice of orbitals often changes a share by 10 to 60% of itself."}, "notes": ["Our DFT code projects the states on free atoms' orbitals, made orthogonal by Löwdin's method, and our own script averages over energy, so counts and shares are approximate.", "A shell's centre is the mean energy of the middle 80% of its filled states, over all its element's atoms, and its marks are the means around their 10% and 90% points. Its count includes its share of the bonds, so a formally empty shell has one too.", "What a shell has below the lowest energy that is counted, as in the 2s bands of N, O and F, is left out, so its count can be short.", "In our tests against measurement (in arXiv:1505.05245 and arXiv:2007.11150), r²SCAN put the d states of Zn and Cd 1.6 to 3.2 eV too high.", "Energies are from the valence-band top, and states are counted down to −12 eV, or −17 for K 3p and Zn 3d. A shell may have gaps between its marks, so its centre is a mean and needn't be a level. Weight in a distant band can pull a mark far out, and the centre too.", "The U lowers the filled states of the shell that it acts on and raises the empty ones, so these figures depend on its size.", "The shares of the highest filled and the lowest empty state are means over any states that are degenerate with them. Those within 0.3 eV can differ, since a flatter band nearby can outweigh that state.", "The remaining notes are on the crystal's structure and ground state.", "In our tests on five chlorides and bromides, the gap in r²SCAN with a U was up to 1.5 eV too narrow. We have tested no fluoride, whose gap may be several eV too narrow.", "r²SCAN+U can choose the wrong magnetic order, or give one to a crystal that really has none."], "caution": "Some of these results are doubtful; see the notes after them.", "values": {"filled_shells": {"K 3p": {"electrons_per_atom": 6.0, "centre_eV": -12.64, "lower_mark_eV": -12.8, "upper_mark_eV": -12.5}, "Zn 3d": {"electrons_per_atom": 10.0, "centre_eV": -5.02, "lower_mark_eV": -6.6, "upper_mark_eV": -3.1}, "Mn 3d": {"electrons_per_atom": 5.2, "centre_eV": -1.79, "lower_mark_eV": -5.5, "upper_mark_eV": -0.2}, "F 2p": {"electrons_per_atom": 5.8, "centre_eV": -4.44, "lower_mark_eV": -6.4, "upper_mark_eV": -3.2}}, "shares_within_0.3_eV_of_the_valence_band_top_percent": {"Mn 3d": 74, "F 2p": 23, "the rest": 3}, "shares_within_0.3_eV_of_the_conduction_band_bottom_percent": {"F 2p": 4, "Mn 3d": 1, "the rest": 96}, "shares_of_the_highest_filled_state_percent": {"Mn 3d": 72, "F 2p": 26, "the rest": 2}, "shares_of_the_lowest_empty_state_percent": {"F 2p": 2, "Mn 3d": 1, "the rest": 98}}, "structure": {"cell": {"a": 4.103, "c": 12.265}, "sites": [["K", "1a", 0, 0, 0], ["K", "2g", 0, 0, 0.3257], ["Zn", "2h", 0.5, 0.5, 0.1633], ["Mn", "1d", 0.5, 0.5, 0.5], ["F", "1c", 0.5, 0.5, 0], ["F", "2e", 0, 0.5, 0.5], ["F", "2h", 0.5, 0.5, 0.3258], ["F", "4i", 0, 0.5, 0.1633]], "relaxed_in": "r²SCAN+U (U = 1.7 eV on Mn)", "starting_structure": "a calculated one, made by putting other elements into a structure from the Materials Project or the Crystallography Open Database and relaxing it with the learned potential PET-OMat"}, "ground_state": {"method": "r²SCAN+U", "program": "our DFT code", "energy_above_hull_meV_per_atom": 3, "magnetic_order": "antiferromagnetic"}, "notes_on_the_results": {"notes": ["The highest energy at which K 3p holds most of the states is −12.44 eV, and the next band begins 4.75 eV above that.", "The rest of the states lies in shells that aren't named, such as most elements' outer s, or in no orbital, as between the atoms. At the conduction-band bottom it is so large that the named shells are a poor description. Most metals' empty p shells aren't projected on, so their neighbours' counts and shares take in part of that weight."]}, "run_times": {"this_property": ["Our DFT code, r²SCAN+U single point with density of states (30 atoms, 5×5×5 k-mesh, 10×10×10 k-mesh for the density of states, spin-polarised): 3.0 min on 16 vCPUs (Intel Xeon)."]}}